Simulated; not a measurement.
{"formula": "Pd5Se", "space_group": "Cmmm", "property": "relaxed structure and formation energy", "method": {"name": "r²SCAN", "program": "dft", "known_error": "On alloys and other crystals with few anions or none in our tests, it missed measured formation enthalpies by 0.05 eV per atom and volumes by 1.5% on average. Its competing phases and elements may have used any of our builds. Put on one zero, their energies agreed within 0.13 meV per atom in nine of ten, but about one magnetic run in fifty ended in another state."}, "notes": ["A learned potential took the relaxation's first steps, and DFT finished it. No distortion of lower symmetry was looked for, except any that an order of spins or orbitals brings, so the crystal may be unstable against one.", "The hull is built from a list of measured and predicted phases of these elements, in the same method. Most of those were relaxed by a learned potential and then loosely by DFT, which in a few left the potential's cell as it was.", "In our tests the cohesive energies of 22 transition metals missed by 0.4 eV per atom on average, and a compound carries its elements' errors in proportion.", "The states at the Fermi level are averaged over about 0.1 eV.", "A label such as Pd1 counts that element's sites, in the structure's order.", "The formation energy is relative to fcc Pd (ferromagnetic in r²SCAN, unlike the real metal; the moments lower that metal by about 10 meV per Pd atom) and trigonal Se."], "caution": "Some of these results are doubtful; see the notes after them.", "values": {"formation_energy_eV_per_atom": -0.047, "energy_above_hull_meV_per_atom": 98, "cohesive_energy_eV_per_atom": 3.88, "band_gap_eV": 0.0, "states_at_fermi_level_per_eV_per_atom": 0.75, "unenhanced_sommerfeld_coefficient_mJ_per_K2_per_mol_of_atoms": 1.78, "density_g_per_cm3": 11.02, "volume_Å3_per_atom": 15.34, "magnetic_order": "none", "dimensions_of_bonding": 3, "is_polar": false, "nearest_neighbours_Å": {"Pd–Se": 2.67, "Pd–Pd": 2.68}, "neighbours": {"Pd1": "10 Pd (4 at 2.68, 4 at 2.69 and 2 at 3.02 Å)", "Pd2": "12 Pd at 2.69 to 3.22 Å and 2 Se at 2.69 Å", "Pd3": "3 Se (2 at 2.67 and 1 at 3.04 Å) and 11 Pd (7 at 2.68 to 2.82 and 4 at 3.22 Å)", "Se": "10 Pd (4 at 2.67, 4 at 2.69 and 2 at 3.04 Å)"}, "lowest_mixture_of_other_formulas": [{"formula": "Pd4Se", "space_group": "P-42_1c", "share_of_atoms": 0.833, "formation_energy_eV_per_atom": -0.174, "structure_is_from": "the Materials Project"}, {"formula": "Pd", "share_of_atoms": 0.167}], "energy_above_that_mixture_meV_per_atom": 98}, "structure": {"cell": {"a": 4.541, "b": 8.9, "c": 4.556}, "sites": [["Pd", "2a", 0, 0, 0], ["Pd", "4i", 0, 0.3389, 0], ["Pd", "4j", 0, 0.1585, 0.5], ["Se", "2c", 0.5, 0, 0.5]], "relaxed_in": "r²SCAN", "before_relaxation": {"source": "a calculated one from the Alexandria database", "space_group": "Cmmm", "cell": {"a": 4.582, "b": 8.97, "c": 4.609}, "sites": [["Pd", "2a", 0, 0, 0], ["Pd", "4i", 0, 0.339, 0], ["Pd", "4j", 0, 0.1584, 0.5], ["Se", "2c", 0.5, 0, 0.5]]}}, "notes_on_the_results": {"notes": ["Through its 2 Se, Pd2 shares an edge with 1 Pd, and corners with 16 Pd (Pd–Se–Pd 58 to 180°). Through its 3 Se, Pd3 shares edges with 3 Pd, and corners with 21 Pd (Pd–Se–Pd 58 to 180°).", "Another structure of this formula, one from Alexandria in space group Cm, lies 50 meV per atom below the crystal. That structure has a formation energy of −0.097 eV per atom and 15.4 Å³ per atom, and is listed with 6 atoms in its primitive cell. On its own mesh of k-points, that structure's gap is zero in r²SCAN.", "No lower state came from starting with parallel or opposed spins."]}, "run_times": {"relaxation_and_ground_state": ["The learned potential PET-MAD, first guess at the structure, which DFT may not use (6 atoms): 16 s on 4 vCPUs (Intel Xeon).", "r²SCAN single point, 17 runs: from 10 s (6 atoms, 320 k-points, light settings) to 35 s (12 atoms, 160 k-points, spin-polarised, light settings) on 4 vCPUs (AMD EPYC), summing to 5.8 min.", "r²SCAN relaxation (6 atoms, 448 k-points, 6 steps): 19 s on 4 vCPUs (AMD EPYC).", "r²SCAN relaxation (6 atoms, 972 k-points, 5 steps): 8 s on 16 vCPUs (AMD EPYC).", "r²SCAN single point with band energies (6 atoms, 560 k-points, bands at 394 k-points): 11 s on 16 vCPUs (AMD EPYC).", "Together these used 31 vCPU-minutes."]}}